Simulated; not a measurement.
{"step": "Rh(cyclo[CCHCHCHCH])(CO)2* → Rh(CO)2* + cyclo[CCHCHCHCH]*", "face": "Rh(100)", "about": "Part of a network of reactions for the thermal atomic layer deposition of Rh on itself. The slab was cut from the crystal at rev-vdW-DF2's lattice (a = 3.811 Å), and is 7.6 Å thick, with its lowest 60% of atoms held. In rev-vdW-DF2 its surface energy is 14% above that of the lowest face that was tried, (111). In rev-vdW-DF2's tests of this slab with Cl, CO and an adatom, a finer k-mesh than the energies' moved an energy of adsorption by up to 0.01 eV (0.6%), a wider cell (where the site was the same) by 0.007 eV (0.4%), and more held layers by 0.02 eV (1.1%), where the percentages are of those energies' mean size.", "method": "Plane-wave PAW DFT in our DFT code. rev-vdW-DF2 made the structures and vibrations, from starts that learned potentials proposed, and r²SCAN+rVV10, optB88-vdW and RPBE are single points on those structures. optB88-vdW is close kin to rev-vdW-DF2, so their agreement shows little, and RPBE has no dispersion, so it binds large fragments too weakly. A star marks what is adsorbed. Each fragment is alone in its cell on a clean face, where a film that grows is crowded and rough. Energies are electronic, with no zero-point energy unless they say so. The slab is Rh125, with its lowest 75 atoms held, in a cell of 1.82 nm² by 25 Å, with a dipole correction. Its k-mesh is 2×2 shifted for structures and 3×3 shifted for energies, which are extrapolated from a Gaussian smearing of 0.2 eV. Each energy had a search for lower electronic states. rev-vdW-DF2's also tested for a magnet, and the other methods have spin only where it found one. Wavenumbers are with the slab held still, so by the reduced mass the stretch of a bond to one of its atoms is too low, by up to about half where that atom is much the lighter. Reactants and products are each at their lowest found, and apart, from runs that aren't among those timed here. Atoms count as bonded within 1.22 times the sum of their covalent radii plus 0.1 Å, and hollows of different stacking aren't told apart.", "search": "The learned potential PET-MAD began 32 scans, and refined the lowest, which it also tried at 24 other places. Another learned potential climbed from 32 copies of the lowest tops. DFT tried 3 of the lowest paths, and a lower one may exist. Moves between sites and conformers are taken to be faster than the step. One calculator jumped between all these structures, which is the likely cause of any warning on its trajectory's energy.", "known_errors": ["Against 15 barriers of small molecules on Ru, Rh, Ir and NiAl, derived from measurements (three are those of functionals that match molecular beams, one of them RPBE), the mean absolute error was 0.41 eV (46% of the mean size) in rev-vdW-DF2, 0.50 (55%) in r²SCAN+rVV10, 0.35 (39%) in optB88-vdW and 0.16 (18%) in RPBE. On average rev-vdW-DF2 put the 7 from the gas 0.56 eV (77%) too low, the 5 splittings on the surface 0.29 eV (31%) too low and the 3 recombinations 0.28 eV (22%) too high. In rev-vdW-DF2, 29 differences between them of over 0.2 eV (0.87 on average) were 58% off, and 86% had the right sign. So rev-vdW-DF2 missed our pass mark (0.2 eV and 25%, with differences under 50% off and 85% right in sign). RPBE met it. Trends between faces are barely tested. No measured case had a halogen, a precursor or a large ligand, or was on Mo or a silicide.", "In all 26 whole reactions that were checked against tabulated enthalpies (of metal halides, carbonyls and RuO₄), all four methods put the way from the gaseous precursor to the film too far uphill, by a mean 1.6 to 1.9 eV a molecule (47% to 57% of the mean size). Their spread doesn't show this error, and how it's shared among the steps is unknown.", "A random 162 steps were searched again on PET-MAD alone, about three times as hard and from another seed. In rev-vdW-DF2 its top was over 0.1 eV lower (about 14% of a typical barrier) in 24, and that much higher in 11. Only 10 of the lower ones were converged saddles that lead to the products, and those were at most 0.5 eV lower.", "As a test of the program alone, VASP made r²SCAN+rVV10 single points on the same structures for 1099 steps of smaller fragments without spin. Its barriers differed from our DFT code's by a mean 0.004 eV (0.6% of their mean size), and by at most 0.03."], "outcome": "The top is a saddle that was converged on DFT's forces, with a negative curvature along its mode. DFT relaxations from its two sides gave the structures before and after it. Those could stop at 0.05 eV/Å, so either may be a shelf and no true minimum.", "top_above_the_reactants_eV": {"rev-vdW-DF2": 0.66, "r²SCAN+rVV10": 0.7, "optB88-vdW": 0.65, "RPBE": 0.62, "range": "0.08 eV, 12% of their mean size (0.05 eV without RPBE)"}, "reaction_energy_eV": {"rev-vdW-DF2": 0.59, "r²SCAN+rVV10": 0.61, "optB88-vdW": 0.55, "RPBE": 0.42, "range": "0.19 eV, 35% of their mean size (0.06 eV without RPBE)", "signs": "agree"}, "rates": {"about": "By transition-state theory, at kT/h over the highest in free energy of the top and the two sides, with no tunnelling, diffusion or count of equivalent paths. Where two fragments meet, a constant is per site, and is to be multiplied by both coverages. The adsorbate's atoms vibrate harmonically on a rigid slab, with imaginary modes and those under 50 cm⁻¹ raised to that, which understates the entropy of what is loosely bound.", "°C": [200, 300, 400], "forward": {"rev-vdW-DF2_zero_point_change_to_the_top_eV": -0.02, "rev-vdW-DF2_prefactor_over_the_top_at_300_°C_per_s": "3.2e+12", "log10_rate_constant_per_s": {"rev-vdW-DF2": [5.6, 6.9, 7.7], "r²SCAN+rVV10": [5.3, 6.5, 7.4], "optB88-vdW": [5.8, 6.9, 7.8], "RPBE": [6.2, 7.3, 8.1], "range": [0.9, 0.8, 0.7], "range_without_RPBE": [0.5, 0.4, 0.4]}}, "backward": {"rev-vdW-DF2_zero_point_change_to_the_top_eV": -0.01, "rev-vdW-DF2_prefactor_over_the_top_at_300_°C_per_s": "2.2e+12", "log10_rate_constant_per_s": {"rev-vdW-DF2": [11.6, 11.8, 11.9], "r²SCAN+rVV10": [11.4, 11.6, 11.7], "optB88-vdW": [11.3, 11.5, 11.6], "RPBE": [10.3, 10.7, 10.9], "range": [1.3, 1.1, 1.0], "range_without_RPBE": [0.3, 0.3, 0.3]}}}, "in_rev-vdW-DF2": {"apart": {"Rh(cyclo[CCHCHCHCH])(CO)2*": "Rh to 4 Rh; C to 1 Rh (×7)", "Rh(CO)2*": "Rh to 4 Rh; C to 1 Rh (×2)", "cyclo[CCHCHCHCH]*": "C to 1 Rh (×5)"}, "along_the_path": {"before": {"eV_against_the_top_on_the_structures_mesh": -0.65, "parting_Rh1–C2_Å": 2.09, "bonded": "Rh to 4 Rh; C to 1 Rh (×7)"}, "top": {"eV_against_the_top_on_the_structures_mesh": 0.0, "parting_Rh1–C2_Å": 2.92, "bonded": "Rh to 4 Rh; C to 2 Rh; C to 1 Rh (×6)"}, "after": {"eV_against_the_top_on_the_structures_mesh": -0.07, "parting_Rh1–C2_Å": 3.3, "bonded": "Rh to 4 Rh; C to 2 Rh (×2); C to 1 Rh (×5)"}}, "at_the_top": {"bonds_to_the_slab_Å": {"Rh1–Rh(s)": [2.59, 2.62, 2.66, 2.66], "C2–Rh(s)": [1.96, 2.43], "C3–Rh(s)": [2.16], "C5–Rh(s)": [2.13], "C7–Rh(s)": [2.33], "C9–Rh(s)": [2.11], "C11–Rh(s)": [2.0], "C13–Rh(s)": [1.99]}, "own_bonds_Å": {"C2–C3": 1.48, "C3–C5": 1.49, "C5–C7": 1.46, "C2–C9": 1.45, "C7–C9": 1.44, "Rh1–C11": 2.02, "C11–O12": 1.18, "Rh1–C13": 2.02, "C13–O14": 1.18}, "bader_charge_e": -0.59, "bader_charges_e": {"Rh1": 0.23, "C2": -0.18, "C3": -0.12, "C5": -0.09, "C7": -0.07, "C9": -0.09, "C11": 0.8, "O12": -1.08, "C13": 0.79, "O14": -1.09}, "work_function_eV": {"clean": 5.37, "with_it": 5.2}, "d_band_centre_of_the_bonded_atoms_when_clean_eV": -1.69, "largest_move_of_a_slab_atom_Å": 0.19, "wavenumbers_cm-1": "57i 37 47 91 93 124 153 179 198 207 267 294 347 365 381 403 406 414 457 507 566 732 741 759 765 808 865 914 944 993 1034 1100 1163 1236 1292 1319 1796 1821 2955 3041 3093 3107", "structure_Å": "Rh1 0.00 0.00 1.84; C2 -2.28 -1.82 1.69; C3 -2.31 -3.29 1.87; H4 -1.55 -3.77 2.51; C5 -3.75 -3.60 2.10; H6 -4.07 -4.49 2.66; C7 -4.44 -2.33 2.29; H8 -5.45 -2.25 2.68; C9 -3.51 -1.24 2.20; H10 -3.65 -0.23 2.58; C11 1.45 -1.38 2.12; O12 1.99 -1.85 3.05; C13 -1.36 1.47 2.11; O14 -1.84 2.00 3.05; Rh(s) -1.29 -1.37 0.06; Rh(s) -1.44 1.44 0.12; Rh(s) 1.42 -1.45 0.13; Rh(s) 1.34 1.34 0.03; Rh(s) -4.12 -1.37 0.18; Rh(s) -1.41 -4.05 0.06; Rh(s) -4.09 -4.08 0.06"}}, "notes": ["Whatever has over nine atoms other than H is in a wider cell than the rest. Each energy is taken against its own cell's clean slab."], "doubts": ["Some of these results are doubtful; see the notes after them."], "notes_on_the_results": {"doubts": ["Rh(cyclo[CCHCHCHCH])(CO)2* has a ring that lies on the slab, and holds its Rh by only one carbon, so it's well on the way to splitting."]}, "run_times": ["a search for a fragment's poses with the learned potential PET-MAD (139 atoms): 2,085 s on 16 vCPUs (AMD EPYC).", "a search for a step's saddles with the learned potential PET-MAD (139 atoms): 2,743 s on 16 vCPUs (AMD EPYC).", "rev-vdW-DF2 search for a saddle and its ends in our DFT code, with the learned potential PET-MAD choosing the steps (139 atoms): 21,227 s on 16 vCPUs (Intel Xeon).", "rev-vdW-DF2 relaxation of a slab in our DFT code (125 atoms): 209 s on 16 vCPUs (Intel Xeon).", "a run of our DFT code that needed more memory, 2 runs (125 to 139 atoms): 295 to 912 s each on 16 vCPUs (Intel Xeon).", "rev-vdW-DF2 single point on a slab in our DFT code, with a search for lower electronic states, 2 runs (125 to 139 atoms): 464 to 1,073 s each on 32 vCPUs (AMD EPYC, Intel Xeon).", "r²SCAN+rVV10 single point on a slab in our DFT code, with a search for lower electronic states, 2 runs (125 to 139 atoms): 561 to 605 s each on 16 vCPUs (Intel Xeon).", "optB88-vdW single point on a slab in our DFT code, with a search for lower electronic states, 2 runs (125 to 139 atoms): 151 to 219 s each on 16 vCPUs (AMD EPYC).", "RPBE single point on a slab in our DFT code, with a search for lower electronic states, 2 runs (125 to 139 atoms): 136 to 285 s each on 16 vCPUs (AMD EPYC, Intel Xeon).", "rev-vdW-DF2 single point on a slab in our DFT code, with a search for lower electronic states (125 atoms): 210 s on 16 vCPUs (Intel Xeon).", "searches for saddles and their ends with a learned potential, and not DFT (139 atoms): 18 s on one shared H100.", "rev-vdW-DF2 force constants of an adsorbate by finite differences in our DFT code, 3 runs (139 atoms): 1,266 to 3,781 s each on 16 vCPUs (Intel Xeon)."]}